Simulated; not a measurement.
{"formula": "K2Be(SeO4)2·2H2O", "space_group": "P2_1/c", "property": "effective masses", "method": {"name": "r²SCAN without spin–orbit coupling or phonons, as the bare bands' conductivity masses, averaged over each edge's carriers at 300 K", "program": "The DFT code and BoltzTraP2 26.3.1", "known_error": "We have no test on bands as narrow as its holes', whose masses depend strongly on the functional, and whose real carriers often hop as small polarons, while in our tests the electrons' masses of 12 semiconductors were 8% off HSE06's."}, "notes": ["A carrier's mass is the harmonic mean over directions.", "The distance to the next band is the least at one k-point, among the states within 0.1 eV of the edge.", "A density-of-states mass gives the effective density of states at 300 K, and can lie under the conductivity mass where a band isn't parabolic.", "Values are capped at 50 mₑ. A heavier mass is only rough, and the interpolation's noise can make it far too light.", "The remaining notes are on the crystal's structure and ground state.", "The gap in r²SCAN is typically 20 to 30% too narrow, by our tests."], "structure": {"cell": {"a": 11.452, "b": 11.88, "c": 7.464, "beta": 96.27}, "sites": [["K", "4e", 0.0929, 0.2429, 0.4782], ["K", "4e", 0.3876, 0.099, 0.8313], ["Be", "4e", 0.2338, 0.5864, 0.9122], ["H", "4e", 0.0998, 0.5118, 0.6999], ["H", "4e", 0.1943, 0.5824, 0.6008], ["H", "4e", 0.2915, 0.7291, 0.3917], ["H", "4e", 0.4027, 0.6889, 0.955], ["Se", "4e", 0.1233, 0.5518, 0.2479], ["Se", "4e", 0.3698, 0.1119, 0.3397], ["O", "4e", 0.0028, 0.0962, 0.193], ["O", "4e", 0.1291, 0.0848, 0.7415], ["O", "4e", 0.1326, 0.6099, 0.0465], ["O", "4e", 0.1581, 0.5736, 0.7145], ["O", "4e", 0.234, 0.5976, 0.3901], ["O", "4e", 0.2634, 0.1913, 0.2458], ["O", "4e", 0.3117, 0.0208, 0.4793], ["O", "4e", 0.3204, 0.6928, 0.8969], ["O", "4e", 0.4347, 0.0423, 0.1914], ["O", "4e", 0.4584, 0.1904, 0.4754]], "relaxed_in": "r²SCAN", "starting_structure": "a calculated one from the Materials Project"}, "values": {"electron_mass_mₑ": 0.7, "electron_masses_by_direction_mₑ": {"at 13° from c": 0.68, "along b": 0.69, "at 13° from the normal to the bc plane": 0.72}, "electron_density_of_states_mass_mₑ": 0.68, "effective_density_of_conduction_states_at_300_K_per_cm3": 1.4e+19, "conduction_bottom_at": "Γ", "distance_to_the_next_conduction_band_eV": 0.54, "hole_mass_mₑ": "over 50", "hole_masses_by_direction_mₑ": {"along b": "over 50", "at 6° from [101]": "over 50", "at 23° from c": "over 50"}, "hole_density_of_states_mass_mₑ": 29, "effective_density_of_valence_states_at_300_K_per_cm3": 4e+21, "valence_top_at": "Γ", "distance_to_the_next_valence_band_eV": 0.0}, "ground_state": {"method": "r²SCAN", "program": "dft", "energy_above_hull_meV_per_atom": 0, "magnetic_order": "none"}, "notes_on_the_results": {"notes": ["Holes, whose edge lies at Γ: 390 mₑ along b, 490 at 6° from [101] and 1100 at 23° from c, with a harmonic mean of 540. Their density-of-states mass, with all bands and valleys, is 29.3 mₑ. Two bands meet at the edge, to within 5 meV."]}, "run_times": {"this_property": ["r²SCAN single point with band energies, 7 runs (76 atoms, 12 k-points): from 16 s (bands at 1 k-point) to 9.6 min (bands at 320 k-points) on 16 vCPUs, summing to 17 min.", "BoltzTraP2, band interpolation and Boltzmann transport (76 atoms, 17 bands, 326 irreducible k-points): 8 s on 4 vCPUs (AMD EPYC).", "Together these used 4.6 vCPU-hours."]}}